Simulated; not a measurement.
{"formula": "C20H14O2", "space_group": "P-1", "property": "relaxed structure and formation energy", "method": {"name": "r²SCAN+rVV10", "program": "dft", "known_error": "On molecular and organic crystals with hydrogen in our tests, none with a Hubbard U, it put 14 formation energies 0.1 eV per atom below their measured enthalpies, and made volumes 5% too small, on average. Its competing phases and elements may have used any of our builds. Put on one zero, their energies agreed within 0.13 meV per atom in nine of ten, but about one magnetic run in fifty ended in another state."}, "notes": ["The hull is built from a list of measured and predicted phases of these elements, in the same method. Most of those were relaxed by a learned potential and then loosely by DFT, which in a few left the potential's cell as it was.", "The formation energy leaves out zero-point energy, which matters with so much hydrogen.", "The cohesive energy is relative to free atoms, and not to free molecules.", "An organic compound can lie far above the hull and still keep, since its bonds change only over high barriers.", "The groups are judged by their atoms' distances, and leave out bonds to metals.", "A label such as C1 counts that element's sites, in the structure's order.", "The formation energy is relative to graphite, H₂ molecules and O₂ molecules.", "Our list of phases has no other structure of this formula, so none was compared.", "In a crystal of molecules, the gap in r²SCAN+rVV10 was typically 35 to 45% narrower than by G₀W₀ in our tests."], "structure": {"cell": {"a": 4.054, "b": 9.27, "c": 17.951, "alpha": 78.4, "beta": 84.47, "gamma": 77.08}, "sites": [["C", "2i", 0.0274, 0.1756, 0.3604], ["C", "2i", 0.0097, 0.9336, 0.682], ["C", "2i", 0.0279, 0.15, 0.7715], ["C", "2i", 0.0761, 0.0918, 0.2392], ["C", "2i", 0.0817, 0.978, 0.1959], ["C", "2i", 0.1119, 0.1638, 0.0762], ["C", "2i", 0.1433, 0.3018, 0.3265], ["C", "2i", 0.1252, 0.0691, 0.6474], ["C", "2i", 0.14, 0.1755, 0.6935], ["C", "2i", 0.1656, 0.2308, 0.2021], ["C", "2i", 0.1955, 0.2692, 0.1218], ["C", "2i", 0.2107, 0.3348, 0.2464], ["C", "2i", 0.236, 1.0015, 0.1161], ["C", "2i", 0.2293, 0.101, 0.5697], ["C", "2i", 0.2553, 0.3079, 0.6606], ["C", "2i", 0.2823, 0.4036, 0.0874], ["C", "2i", 0.3115, 0.4685, 0.2097], ["C", "2i", 0.3488, 0.502, 0.1315], ["C", "2i", 0.3406, 0.2316, 0.5388], ["C", "2i", 0.353, 0.3364, 0.5845], ["H", "2i", 0.0258, 0.2353, 0.8051], ["H", "2i", 0.03, 0.8426, 0.5788], ["H", "2i", 0.1652, 0.8156, 0.9261], ["H", "2i", 0.1179, 0.1534, 0.9685], ["H", "2i", 0.1777, 0.3816, 0.3603], ["H", "2i", 0.2262, 0.0212, 0.5333], ["H", "2i", 0.2636, 0.3876, 0.6967], ["H", "2i", 0.2985, 0.4323, 0.0258], ["H", "2i", 0.3713, 0.8704, 0.0403], ["H", "2i", 0.3545, 0.5455, 0.2441], ["H", "2i", 0.4251, 0.6055, 0.1037], ["H", "2i", 0.421, 0.2526, 0.4789], ["H", "2i", 0.4432, 0.4385, 0.5602], ["H", "2i", 0.5121, 0.9843, 0.1199], ["O", "2i", 0.1717, 0.8963, 0.075], ["O", "2i", 0.254, 0.1901, 0.0003]], "relaxed_in": "r²SCAN+rVV10", "before_relaxation": {"source": "a measured one from the Crystallography Open Database", "space_group": "P-1", "cell": {"a": 4.211, "b": 9.39, "c": 18.146, "alpha": 77.23, "beta": 84.05, "gamma": 77.14}, "sites": [["C", "2i", 0.0185, 0.1581, 0.3601], ["C", "2i", 0.0185, 0.9495, 0.6819], ["C", "2i", 0.0332, 0.1588, 0.7713], ["C", "2i", 0.0716, 0.0784, 0.2402], ["C", "2i", 0.0773, 0.9665, 0.1971], ["C", "2i", 0.1185, 0.1552, 0.0778], ["C", "2i", 0.1342, 0.2817, 0.3273], ["C", "2i", 0.1363, 0.0828, 0.6482], ["C", "2i", 0.1508, 0.186, 0.6937], ["C", "2i", 0.165, 0.2163, 0.2035], ["C", "2i", 0.2016, 0.2573, 0.1235], ["C", "2i", 0.208, 0.3176, 0.2476], ["C", "2i", 0.2345, 0.9925, 0.1178], ["C", "2i", 0.2437, 0.1172, 0.5709], ["C", "2i", 0.2701, 0.3163, 0.6617], ["C", "2i", 0.2918, 0.3893, 0.0897], ["C", "2i", 0.3101, 0.4491, 0.2114], ["C", "2i", 0.354, 0.4845, 0.1343], ["C", "2i", 0.3578, 0.2437, 0.5414], ["C", "2i", 0.3715, 0.3453, 0.5864], ["H", "2i", 0.033, 0.232, 0.8], ["H", "2i", 0.038, 0.859, 0.589], ["H", "2i", 0.105, 0.829, 0.923], ["H", "2i", 0.141, 0.158, 0.977], ["H", "2i", 0.163, 0.349, 0.358], ["H", "2i", 0.241, 0.05, 0.54], ["H", "2i", 0.268, 0.386, 0.694], ["H", "2i", 0.313, 0.415, 0.037], ["H", "2i", 0.321, 0.873, 0.049], ["H", "2i", 0.342, 0.513, 0.244], ["H", "2i", 0.422, 0.569, 0.111], ["H", "2i", 0.44, 0.263, 0.49], ["H", "2i", 0.462, 0.43, 0.567], ["H", "2i", 0.467, 0.973, 0.122], ["O", "2i", 0.1683, 0.8914, 0.0766], ["O", "2i", 0.2616, 0.1831, 0.0028]]}}, "values": {"formation_energy_eV_per_atom": -0.112, "energy_above_hull_meV_per_atom": 155, "cohesive_energy_eV_per_atom": 5.46, "band_gap_eV": 2.69, "gap_is_direct": true, "least_direct_gap_eV": 2.69, "density_g_per_cm3": 1.48, "volume_Å3_per_atom": 8.93, "magnetic_order": "none", "covalent_groups_of_non_metals_per_formula_unit": {"C20H14O2": 1}, "dimensions_of_bonding": 0, "is_polar": false, "nearest_neighbours_Å": {"H–O": 0.99, "C–H": 1.08, "C–C": 1.36}, "neighbours": {"C1, C3, C7, C14, C15, C16, C17, C18, C19 and C20": "1 H at 1.08 to 1.09 Å and 2 C at 1.36 to 1.42 Å (C–C–C 120 to 122°)", "C2, C4, C5, C8, C9, C10, C11 and C12": "3 C at 1.36 to 1.50 Å", "C6 and C13": "1 H at 1.10 Å, 1 O at 1.42 Å and 2 C at 1.50 to 1.53 Å", "H1, H2, H3, H5, H6, H7, H8, H10, H11, H12, H13 and H14": "1 C at 1.08 to 1.10 Å", "H4 and H9": "1 O at 0.99 Å, facing 1 O at 1.65 to 1.66 Å (O–H···O 168 to 169°)", "O1 and O2": "1 H at 0.99 Å and 1 C at 1.42 Å"}, "lowest_mixture_of_other_formulas": [{"formula": "C", "share_of_atoms": 0.486}, {"formula": "CH4", "space_group": "I-43m", "share_of_atoms": 0.347, "formation_energy_eV_per_atom": -0.258, "structure_is_from": "the Materials Project"}, {"formula": "H2O", "space_group": "R-3", "share_of_atoms": 0.167, "formation_energy_eV_per_atom": -1.067, "structure_is_from": "the Materials Project"}], "energy_above_that_mixture_meV_per_atom": 155}, "measured": ["Measured at 294 K: a = 4.211 Å, b = 9.390 Å, c = 18.146 Å, α = 77.23°, β = 84.05° and γ = 77.14° (Zacharias et al., Acta Crystallographica C, 1995; COD 2004064). The relaxed volume is 5.6% smaller. In the measured cell, the relaxed fractional coordinates put every atom but H within 0.20 Å of its measured place, and every H within 0.35 Å. A measured place of H is often rough, above all where it was found with X-rays, which hardly see H and put it too near the atom that it is bonded to."], "notes_on_the_results": {"notes": ["DFT reaches this structure both by itself and after a learned potential has taken the relaxation's first steps. No distortion of lower symmetry was looked for, except any that an order of spins or orbitals brings, so the crystal may be unstable against one.", "Its volume ends 6% smaller than in the measured structure from which it began. The calculation leaves out thermal and zero-point expansion.", "The strongest bonds, judged by their lengths, form separate C₂₀H₁₄O₂ groups, and the shortest contact between those is H–O at 1.65 Å. Between atoms other than H it is O–O at 2.62 Å.", "No moments survive from a start with parallel spins.", "The band gap is direct, at the zone-boundary point k = (0, 0.5, 0.5). Here k is in the reciprocal axes of the conventional cell."]}, "run_times": {"relaxation_and_ground_state": ["The learned potential PET-MAD, first guess at the structure, which DFT may not use (72 atoms): 73 s on 4 vCPUs (Intel Xeon).", "r²SCAN+rVV10 single point, 2 runs (72 atoms, 16 k-points, spin-polarised): 15 to 33 s each on 16 vCPUs (Intel Xeon).", "r²SCAN+rVV10 relaxation, 5 runs (72 atoms): from 10 s (20 k-points, 2 steps) to 64 s (16 k-points, 13 steps) on 16 vCPUs (Intel Xeon), summing to 2.9 min.", "r²SCAN+rVV10 single point with band energies, 2 runs (72 atoms, 20 k-points): 25 s (bands at 24 k-points) and 50 s (bands at 75 k-points) on 16 vCPUs (Intel Xeon).", "Together these used 84 vCPU-minutes."]}}